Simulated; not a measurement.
{"series": "HCl splitting across the bonds of amorphous Zr₂Al₂O₇", "what_changes": "the bond", "about": "These values are gathered from the members' own records, and the series may have further members that aren't given here. A pair of members is compared in the methods that have both. The methods disagree on it if two put it in opposite orders, each by more than any stated margin, and it's otherwise too close to tell if one is within that margin. Signs are counted likewise. A percentage is null where the mean size is within the margin. Agreement between methods doesn't show that they're right.", "quantities": [{"quantity": "the lowest energy of reaction, in eV", "methods_and_checks": ["Plane-wave PAW DFT in VASP 6.6.1, at Γ, in periodic amorphous cells with no surface, which a learned potential quenched or annealed and DFT relaxed. The learned potential PET-MAD searched the bonds, and r²SCAN+rVV10 repeated a few. The other methods are single points at its structures. A molecule H–Y splits across a bond M–X, to give M–Y and X–H. It reacts, with no second one to help it, and energies have no zero-point term. A top is a path's highest saddle, and its barrier counts from the lowest minimum found before it, inside the film. A lowest value is among the few bonds that DFT repeated, and a typical one is a mean over about three near the potential's median. Energies over the free gas include the strain of making room in a cell of fixed volume, which a surface would spare, and which can outweigh the bonds' own energies in a dense film or for a large molecule. At a metal, Y usually ends among several cations, of which M is only one and needn't be the nearest, so a film's different bonds can give much the same products. In a silicate X may have no second Si, so that the reaction there cuts no bridge between two Si. These reactions missed our thin check against measurements: the lowest energies of reaction were about 1.1 eV (530%) too low, the measured ones lay between our lowest and typical ones, and one of three orders was wrong. In small molecules all four functionals put such tops about 0.2 eV (15%) under CCSD(T)'s, so their agreement doesn't bound the error. A typical value is also unsure by about 0.2 eV (11 to 27%), from the choice of bonds. In films with a metal, a harder search moved values by up to 0.4 eV (about half their size), and a large molecule's typical ones by far more."], "members": [{"member": "Al–O", "note": "M and X stay bonded.", "r²SCAN+rVV10": -0.12, "r²SCAN": 0.27, "rev-vdW-DF2": 0.15, "PBE0-D3(BJ)": -0.32}, {"member": "Zr–O", "note": "M and X stay bonded.", "r²SCAN+rVV10": -0.32, "r²SCAN": 0.07, "rev-vdW-DF2": 0.01, "PBE0-D3(BJ)": -0.53}], "agreement": {"margin": 0.1, "all methods": {"on_each_member's_sign": {"agree": 0, "disagree": 1, "too_close_to_tell": 1}, "on_each_pair's_order": {"agree": 1, "disagree": 0}}, "r²SCAN against r²SCAN+rVV10": {"on_each_member's_sign": {"agree": 0, "disagree": 1, "too_close_to_tell": 1}, "on_each_pair's_order": {"agree": 1, "disagree": 0}, "mean_difference": 0.39, "mean_absolute_difference_as_percent_of_the_mean_size": 177.3, "mean_absolute_difference_in_changes_between_members_as_percent_of_their_mean_size": 0.0}, "rev-vdW-DF2 against r²SCAN+rVV10": {"on_each_member's_sign": {"agree": 0, "disagree": 1, "too_close_to_tell": 1}, "on_each_pair's_order": {"agree": 1, "disagree": 0}, "mean_difference": 0.3, "mean_absolute_difference_as_percent_of_the_mean_size": 136.4, "mean_absolute_difference_in_changes_between_members_as_percent_of_their_mean_size": 30.0}, "PBE0-D3(BJ) against r²SCAN+rVV10": {"on_each_member's_sign": {"agree": 2, "disagree": 0}, "on_each_pair's_order": {"agree": 1, "disagree": 0}, "mean_difference": -0.205, "mean_absolute_difference_as_percent_of_the_mean_size": 93.2, "mean_absolute_difference_in_changes_between_members_as_percent_of_their_mean_size": 5.0}}}, {"quantity": "a typical energy of reaction, in eV", "methods_and_checks": ["Plane-wave PAW DFT in VASP 6.6.1, at Γ, in periodic amorphous cells with no surface, which a learned potential quenched or annealed and DFT relaxed. The learned potential PET-MAD searched the bonds, and r²SCAN+rVV10 repeated a few. The other methods are single points at its structures. A molecule H–Y splits across a bond M–X, to give M–Y and X–H. It reacts, with no second one to help it, and energies have no zero-point term. A top is a path's highest saddle, and its barrier counts from the lowest minimum found before it, inside the film. A lowest value is among the few bonds that DFT repeated, and a typical one is a mean over about three near the potential's median. Energies over the free gas include the strain of making room in a cell of fixed volume, which a surface would spare, and which can outweigh the bonds' own energies in a dense film or for a large molecule. At a metal, Y usually ends among several cations, of which M is only one and needn't be the nearest, so a film's different bonds can give much the same products. In a silicate X may have no second Si, so that the reaction there cuts no bridge between two Si. These reactions missed our thin check against measurements: the lowest energies of reaction were about 1.1 eV (530%) too low, the measured ones lay between our lowest and typical ones, and one of three orders was wrong. In small molecules all four functionals put such tops about 0.2 eV (15%) under CCSD(T)'s, so their agreement doesn't bound the error. A typical value is also unsure by about 0.2 eV (11 to 27%), from the choice of bonds. In films with a metal, a harder search moved values by up to 0.4 eV (about half their size), and a large molecule's typical ones by far more."], "members": [{"member": "Al–O", "note": "It's over 3 bonds. The potential found a path of this reaction's own at only 13 of 24 random bonds. M and X stay bonded at 2 of them. A doubt at one of them: With the gas taken from the path's start, the film relaxes to a form 2.13 eV over its first, so energies over the bare film may be too high by as much.", "r²SCAN+rVV10": 1.76, "r²SCAN": 2.15, "rev-vdW-DF2": 1.91, "PBE0-D3(BJ)": 1.55}, {"member": "Zr–O", "note": "It's over 3 bonds. The potential found a path of this reaction's own at only 12 of 24 random bonds. M and X stay bonded at 3 of them. A doubt at one of them: With the gas taken from the path's start, the film relaxes to a form 0.40 eV over its first, so energies over the bare film may be too high by as much.", "r²SCAN+rVV10": 2.03, "r²SCAN": 2.42, "rev-vdW-DF2": 2.22, "PBE0-D3(BJ)": 1.8}], "agreement": {"margin": 0.1, "all methods": {"on_each_member's_sign": {"agree": 2, "disagree": 0}, "on_each_pair's_order": {"agree": 1, "disagree": 0}}, "r²SCAN against r²SCAN+rVV10": {"on_each_member's_sign": {"agree": 2, "disagree": 0}, "on_each_pair's_order": {"agree": 1, "disagree": 0}, "mean_difference": 0.39, "mean_absolute_difference_as_percent_of_the_mean_size": 20.6, "mean_absolute_difference_in_changes_between_members_as_percent_of_their_mean_size": 0.0}, "rev-vdW-DF2 against r²SCAN+rVV10": {"on_each_member's_sign": {"agree": 2, "disagree": 0}, "on_each_pair's_order": {"agree": 1, "disagree": 0}, "mean_difference": 0.17, "mean_absolute_difference_as_percent_of_the_mean_size": 9.0, "mean_absolute_difference_in_changes_between_members_as_percent_of_their_mean_size": 14.8}, "PBE0-D3(BJ) against r²SCAN+rVV10": {"on_each_member's_sign": {"agree": 2, "disagree": 0}, "on_each_pair's_order": {"agree": 1, "disagree": 0}, "mean_difference": -0.22, "mean_absolute_difference_as_percent_of_the_mean_size": 11.6, "mean_absolute_difference_in_changes_between_members_as_percent_of_their_mean_size": 7.4}}}]}